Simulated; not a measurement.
{"formula": "BiTaO4", "space_group": "Pnna", "property": "relaxed structure and ground state", "method": {"name": "vdW-DF-cx", "program": "VASP 6.6.1", "in_general": "The crystal is relaxed with density functional theory in VASP, a plane-wave PAW code, using vdW-DF-cx, a nonlocal van der Waals functional, with spin. DFT starts from a learned potential's guess (PET-MAD or PET-OMat) where that lies near the starting structure, and from the starting structure too where the guess goes far. A few collinear magnetic orders are tried wherever a moment survives, and the relaxation keeps the starting symmetry unless such an order lowers it. All this is at 0 K, for perfectly ordered crystals, without zero-point energy, spin–orbit coupling or a Hubbard U. VASP gives the energies, forces and stresses, and our own optimiser moves the atoms and the cell, with the stress corrected for the finite cutoff.", "caveats": ["Spin–orbit coupling, which is left out, may narrow this gap. In our tests on 266 insulators with bismuth, pooled over methods from PBE and r²SCAN to hybrids and G₀W₀, it took 0.45 eV off the gap in the median, and up to 1.7."]}, "values": {"volume_Å3_per_atom": 13.77, "density_g_per_cm3": 9.12, "formation_energy_eV_per_atom": -2.315, "band_gap_eV": 3.01, "least_direct_gap_eV": 3.05, "magnetic_order": "none"}, "structure": {"cell": {"a": 5.658, "b": 11.75, "c": 4.973}, "sites": [["Bi", "4c", 0.25, 0, 0.2279], ["Ta", "4d", 0.6374, 0.25, 0.25], ["O", "8e", 0.0844, 0.0981, 0.9142], ["O", "8e", 0.1406, 0.6936, 0.0062]], "relaxed_in": "vdW-DF-cx", "starting_structure": "a measured one from the Crystallography Open Database", "before_relaxation": {"space_group": "Pnna", "cell": {"a": 5.638, "b": 11.773, "c": 4.961}, "sites": [["Bi", "4c", 0.25, 0, 0.2208], ["Ta", "4d", 0.6371, 0.25, 0.25], ["O", "8e", 0.081, 0.093, 0.906], ["O", "8e", 0.136, 0.697, 0.037]]}}, "measured": ["Measured at an unlisted temperature: a = 5.638 Å, b = 11.773 Å and c = 4.961 Å (Lee et al., Journal of Solid State Chemistry 174, 310, 2003; COD 1532721). The relaxed volume is 0.4% larger. In the measured cell, the relaxed fractional coordinates put every atom within 0.16 Å of its measured place."], "notes_on_the_results": {"notes": ["Relaxed BiTaO₄: space group Pnna, 24 atoms in the primitive cell, 13.77 Å³ per atom, 9.12 g/cm³", "Neighbours: Bi has 6 O (2 at 2.15, 2 at 2.33 and 2 at 2.70 Å). Ta has 6 O (2 at 1.91, 2 at 1.99 and 2 at 2.09 Å) [TaO₆ octahedron, angles 81 to 98°]. O1 has 1 Ta at 1.99 Å and 2 Bi at 2.15 and 2.33 Å. O2 has 2 Ta at 1.91 and 2.09 Å (140° apart) and 1 Bi at 2.70 Å. The shortest Bi–Bi distance is 3.63 Å, Bi–Ta 3.67 Å and Ta–Ta 3.77 Å.", "DFT ends in this structure both from the starting structure and from a learned potential's guess.", "Formation energy: −2.315 eV per atom, from rhombohedral Bi (space group R-3m), bcc Ta (space group Im-3m) and O₂ molecules.", "Magnetism: no moments survive from a start with parallel spins.", "Band gap (vdW-DF-cx): 3.01 eV, indirect, from Γ to a point near k = (0.2, 0, 0). At their nearest, the two edges' k-points lie 0.22 Å⁻¹ apart. The least direct gap is 3.05 eV, at Γ. Spin–orbit coupling, which is left out, may narrow this gap. In our tests on 266 insulators with bismuth, pooled over methods from PBE and r²SCAN to hybrids and G₀W₀, it took 0.45 eV off the gap in the median, and up to 1.7. Here k is in the reciprocal axes of the conventional cell."]}, "run_times": {"this_calculation": ["VASP, vdW-DF-cx single point, 3 runs (24 atoms): from 2.6 min to 4.9 min (both of those: 18 k-points, spin-polarised, light settings) on 32 vCPUs (AMD EPYC), summing to 12 min.", "The learned potential PET-OMat, finite-difference Hessian to precondition DFT's relaxation, 2 runs (24 atoms): 11 s each on 4 vCPUs (AMD EPYC).", "VASP, vdW-DF-cx relaxation, 2 runs (24 atoms): 6.8 min (18 k-points, 4 steps) and 7.2 min (12 k-points, 7 steps) on 32 vCPUs.", "VASP, vdW-DF-cx single point with band energies (24 atoms, 24 k-points, bands at 81 k-points): 13 min on 32 vCPUs (AMD EPYC).", "Together these used 21 vCPU-hours."]}}